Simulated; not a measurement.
{"formula": "Sc4Hf3Zr", "space_group": "C2/m", "property": "relaxed structure and formation energy", "method": {"name": "r²SCAN", "program": "dft", "known_error": "On alloys and other crystals with few anions or none in our tests, it missed measured formation enthalpies by 0.05 eV per atom and volumes by 1.5% on average. Its competing phases and elements may have used any of our builds. Put on one zero, their energies agreed within 0.13 meV per atom in nine of ten, but about one magnetic run in fifty ended in another state."}, "notes": ["A learned potential took the relaxation's first steps, and DFT finished it. No distortion of lower symmetry was looked for, except any that an order of spins or orbitals brings, so the crystal may be unstable against one.", "The values with spin–orbit coupling rest on a further run, with no atom moved and the spins started along c. All the others leave it out.", "The hull is built from a list of measured and predicted phases of these elements, in the same method. Most of those were relaxed by a learned potential and then loosely by DFT, which in a few left the potential's cell as it was.", "In our tests the cohesive energies of 22 transition metals missed by 0.4 eV per atom on average, and a compound carries its elements' errors in proportion.", "The states at the Fermi level are averaged over about 0.1 eV.", "A label such as Sc1 counts that element's sites, in the structure's order.", "The formation energy is relative to hcp Sc (ferromagnetic in r²SCAN, unlike the real metal; the moments lower that metal by about 40 meV per Sc atom), hcp Hf and ω-Zr (lower in r²SCAN than its usual form).", "Our list of phases has no other structure of this formula, so none was compared."], "caution": "Some of these results are doubtful; see the notes after them.", "structure": {"cell": {"a": 21.473, "b": 3.223, "c": 5.595, "beta": 105.06}, "sites": [["Sc", "4i", 0.1258, 0, 0.7934], ["Sc", "4i", 0.375, 0, 0.7085], ["Hf", "2a", 0, 0, 0], ["Hf", "4i", 0.2494, 0, 0.2441], ["Zr", "2d", 0, 0.5, 0.5]], "relaxed_in": "r²SCAN", "before_relaxation": {"source": "a calculated one from the Alexandria database", "space_group": "C2/m", "cell": {"a": 21.355, "b": 3.217, "c": 5.572, "beta": 105.11}, "sites": [["Sc", "4i", 0.1257, 0, 0.7933], ["Sc", "4i", 0.375, 0, 0.7081], ["Hf", "2a", 0, 0, 0], ["Hf", "4i", 0.2497, 0, 0.2481], ["Zr", "2d", 0, 0.5, 0.5]]}}, "values": {"formation_energy_eV_per_atom": 0.066, "energy_above_hull_meV_per_atom": 74, "cohesive_energy_eV_per_atom": 5.04, "band_gap_eV": 0.0, "states_at_fermi_level_per_eV_per_atom": 1.37, "unenhanced_sommerfeld_coefficient_mJ_per_K2_per_mol_of_atoms": 3.22, "density_g_per_cm3": 7.16, "volume_Å3_per_atom": 23.37, "magnetic_order": "ferromagnetic", "kind_of_order_is_decided_in_this_method": false, "net_moment_μB_per_formula_unit": 1.18, "formation_energy_with_spin_orbit_eV_per_atom": 0.061, "band_gap_with_spin_orbit_eV": 0.0, "states_at_fermi_level_with_spin_orbit_per_eV_per_atom": 1.37, "dimensions_of_bonding": 3, "is_polar": false, "nearest_neighbours_Å": {"Sc–Hf": 3.15, "Sc–Zr": 3.19}, "neighbours": {"Sc1": "4 Hf (1 at 3.15, 2 at 3.18 and 1 at 3.20 Å), 2 Zr at 3.21 Å and 6 Sc (4 at 3.22 and 2 at 3.23 Å) [anticuboctahedron]", "Sc2": "5 Hf (4 at 3.19 and 1 at 3.22 Å), 1 Zr at 3.19 Å and 6 Sc (4 at 3.22 and 2 at 3.23 Å) [anticuboctahedron]", "Hf1": "6 Sc (4 at 3.19 and 2 at 3.20 Å), 2 Hf at 3.22 Å and 4 Zr at 3.23 Å [cuboctahedron]", "Hf2": "6 Sc at 3.15 to 3.22 Å and 6 Hf (2 at 3.18, 2 at 3.22 and 2 at 3.28 Å) [cuboctahedron]", "Zr": "6 Sc (2 at 3.19 and 4 at 3.21 Å), 2 Zr at 3.22 Å and 4 Hf at 3.23 Å [cuboctahedron]"}, "lowest_mixture_of_other_formulas": [{"formula": "Sc", "share_of_atoms": 0.438}, {"formula": "ScHf5", "space_group": "P-62m", "share_of_atoms": 0.375, "formation_energy_eV_per_atom": -0.006, "structure_is_from": "the Materials Project"}, {"formula": "HfZr2", "space_group": "P6/mmm", "share_of_atoms": 0.188, "formation_energy_eV_per_atom": -0.03, "structure_is_from": "OQMD"}], "energy_above_that_mixture_meV_per_atom": 74}, "notes_on_the_results": {"notes": ["The magnetic order is undecided, since the lowest states are too close to rank with confidence. DFT often gives a metal weak moments that the real one lacks, so this one's may not be real."]}, "run_times": {"relaxation_and_ground_state": ["The learned potential PET-MAD, first guess at the structure, which DFT may not use (8 atoms): 12 s on 4 vCPUs (AMD EPYC).", "r²SCAN single point, 12 runs (8 atoms): from 15 s (192 k-points, light settings) to 66 s (192 k-points, spin-polarised, light settings) on 4 vCPUs (AMD EPYC), summing to 8.0 min.", "r²SCAN single point, 2 runs (8 atoms, 512 k-points): 12 s and 45 s (spin-polarised) on 16 vCPUs (AMD EPYC).", "r²SCAN relaxation, 2 runs (8 atoms): 32 s (512 k-points, 6 steps) and 43 s (192 k-points, spin-polarised, 8 steps) on 16 vCPUs (AMD EPYC).", "r²SCAN single point with band energies (8 atoms, 512 k-points, bands at 344 k-points, spin-polarised): 55 s on 16 vCPUs (AMD EPYC).", "r²SCAN single point with density of states (8 atoms, 120 k-points, 960-point k-mesh for the density of states, spin-polarised): 24 s on 16 vCPUs (AMD EPYC).", "r²SCAN+SOC single point with density of states (8 atoms, 120 k-points, 960-point k-mesh for the density of states): 1.8 min on 16 vCPUs (AMD EPYC).", "Together these used 1.9 vCPU-hours."]}}